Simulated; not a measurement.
{"series": "A film of wurtzite Al₀.₆₇Sc₀.₃₃N (0001), 8 cation planes thick, at +1% strain, between two like electrodes", "what_changes": "both electrodes", "about": "These values are gathered from the members' own records, and the series may have further members that aren't given here. A pair of members is compared in the methods that have both. The methods disagree on it if two put it in opposite orders, each by more than any stated margin, and it's otherwise too close to tell if one is within that margin. Signs are counted likewise. A percentage is null where the mean size is within the margin. Agreement between methods doesn't show that they're right.", "quantities": [{"quantity": "the electron barrier at the top electrode, with the polarisation pointing towards it, with HSE06's band edges, in eV", "methods_and_checks": ["Each is a shorted, periodic stack at 0 K, relaxed in r²SCAN+rVV10 in VASP from one domain, with interfaces that the learned potential PET-MAD proposed. The other methods are single points on that structure. The electrodes are strained onto the film, by amounts and in cells that can differ between members. An alloy is one ordered arrangement. A stack with an electrode of pure Fe, Co or Ni has collinear spin, and any other has no spin, even if it's magnetic. A barrier is the distance from the Fermi level to the film's band edge, extrapolated to its outermost cations along the straight line of the electrostatic potential at its middle's atoms, whose slope is the field. In a polar (001) fluorite that line is fitted with a tail from each face, which falls to 31% a plane, so its field is the one that the middle would have without the faces' distortions. The values with HSE06's edges are r²SCAN+rVV10's, moved by HSE06's shift of the edge in the film's bulk, so for one bulk their changes are r²SCAN+rVV10's own. These ideal interfaces miss our marks against measured ones, which are rough, oxidised and full of defects. Our 52 barriers with HSE06's edges are a mean of 0.6 eV (28%) off, counting three that we couldn't calculate as wholly wrong, and their changes between electrodes 0.47 eV (94%), with 71% of signs right. In GaN the Fermi level always came out too near the valence band, by up to 1.2 eV. In our own tests, HSE06 in the whole stack differed from its edges alone by a mean of 0.15 eV, and by up to 0.7 (25%). An electrode twice as thick moved two stacks' barriers by up to 0.07 eV (3%), and Quantum ESPRESSO matched VASP's PBEsol barriers to a mean of 0.01 eV (under 1%). Faces of nearly the same energy can have very different barriers, and the search can miss a lower one. Between HfO₂, Hf₀.₅Zr₀.₅O₂ and ZrO₂ on one electrode, beyond the usual shift between those films, 30% of the barriers differed by over 0.25 eV (14% of their mean), and the worst by 2.5 eV, which can reverse the change on switching. So such a difference may come from the face that was found, and not from the film or electrode."], "members": [{"member": "Mo(110)", "note": "Its cell has 85 Å², with an electrode strained by up to 5%.", "HSE06's edges on r²SCAN+rVV10's line-up": 1.58}, {"member": "Pt(111)", "note": "Its cell has 28 Å², with an electrode strained by up to 3%.", "HSE06's edges on r²SCAN+rVV10's line-up": 2.27}, {"member": "Ti-ended TiN(111)", "note": "Its cell has 28 Å², with an electrode strained by up to 5%.", "HSE06's edges on r²SCAN+rVV10's line-up": 1.98}]}, {"quantity": "the electron barrier at the top electrode, with the polarisation pointing towards it, in eV", "methods_and_checks": ["Each is a shorted, periodic stack at 0 K, relaxed in r²SCAN+rVV10 in VASP from one domain, with interfaces that the learned potential PET-MAD proposed. The other methods are single points on that structure. The electrodes are strained onto the film, by amounts and in cells that can differ between members. An alloy is one ordered arrangement. A stack with an electrode of pure Fe, Co or Ni has collinear spin, and any other has no spin, even if it's magnetic. A barrier is the distance from the Fermi level to the film's band edge, extrapolated to its outermost cations along the straight line of the electrostatic potential at its middle's atoms, whose slope is the field. In a polar (001) fluorite that line is fitted with a tail from each face, which falls to 31% a plane, so its field is the one that the middle would have without the faces' distortions. These ideal interfaces miss our marks against measured ones, which are rough, oxidised and full of defects. Our 52 barriers with HSE06's edges are a mean of 0.6 eV (28%) off, counting three that we couldn't calculate as wholly wrong, and their changes between electrodes 0.47 eV (94%), with 71% of signs right. In GaN the Fermi level always came out too near the valence band, by up to 1.2 eV. In our own tests, HSE06 in the whole stack differed from its edges alone by a mean of 0.15 eV, and by up to 0.7 (25%). An electrode twice as thick moved two stacks' barriers by up to 0.07 eV (3%), and Quantum ESPRESSO matched VASP's PBEsol barriers to a mean of 0.01 eV (under 1%). Faces of nearly the same energy can have very different barriers, and the search can miss a lower one. Between HfO₂, Hf₀.₅Zr₀.₅O₂ and ZrO₂ on one electrode, beyond the usual shift between those films, 30% of the barriers differed by over 0.25 eV (14% of their mean), and the worst by 2.5 eV, which can reverse the change on switching. So such a difference may come from the face that was found, and not from the film or electrode."], "members": [{"member": "Mo(110)", "note": "Its cell has 85 Å², with an electrode strained by up to 5%.", "r²SCAN+rVV10": 1.25, "PBEsol": 1.0, "LDA": 0.95, "RPBE": 1.1, "TASK": 1.59}, {"member": "Pt(111)", "note": "Its cell has 28 Å², with an electrode strained by up to 3%.", "r²SCAN+rVV10": 1.94, "PBEsol": 1.63, "LDA": 1.57, "RPBE": 1.72, "TASK": 2.43}, {"member": "Ti-ended TiN(111)", "note": "Its cell has 28 Å², with an electrode strained by up to 5%.", "r²SCAN+rVV10": 1.66, "PBEsol": 1.39, "LDA": 1.33, "RPBE": 1.5, "TASK": 1.99}], "agreement": {"margin": 0.05, "all methods": {"on_each_member's_sign": {"agree": 3, "disagree": 0}, "on_each_pair's_order": {"agree": 3, "disagree": 0}}, "PBEsol against r²SCAN+rVV10": {"on_each_member's_sign": {"agree": 3, "disagree": 0}, "on_each_pair's_order": {"agree": 3, "disagree": 0}, "mean_difference": -0.277, "mean_absolute_difference_as_percent_of_the_mean_size": 17.1, "mean_absolute_difference_in_changes_between_members_as_percent_of_their_mean_size": 8.7}, "LDA against r²SCAN+rVV10": {"on_each_member's_sign": {"agree": 3, "disagree": 0}, "on_each_pair's_order": {"agree": 3, "disagree": 0}, "mean_difference": -0.333, "mean_absolute_difference_as_percent_of_the_mean_size": 20.6, "mean_absolute_difference_in_changes_between_members_as_percent_of_their_mean_size": 10.1}, "RPBE against r²SCAN+rVV10": {"on_each_member's_sign": {"agree": 3, "disagree": 0}, "on_each_pair's_order": {"agree": 3, "disagree": 0}, "mean_difference": -0.177, "mean_absolute_difference_as_percent_of_the_mean_size": 10.9, "mean_absolute_difference_in_changes_between_members_as_percent_of_their_mean_size": 10.1}, "TASK against r²SCAN+rVV10": {"on_each_member's_sign": {"agree": 3, "disagree": 0}, "on_each_pair's_order": {"agree": 3, "disagree": 0}, "mean_difference": 0.387, "mean_absolute_difference_as_percent_of_the_mean_size": 23.9, "mean_absolute_difference_in_changes_between_members_as_percent_of_their_mean_size": 23.2}}}, {"quantity": "the electron barrier at the top electrode, with the polarisation pointing away from it, with HSE06's band edges, in eV", "methods_and_checks": ["Each is a shorted, periodic stack at 0 K, relaxed in r²SCAN+rVV10 in VASP from one domain, with interfaces that the learned potential PET-MAD proposed. The other methods are single points on that structure. The electrodes are strained onto the film, by amounts and in cells that can differ between members. An alloy is one ordered arrangement. A stack with an electrode of pure Fe, Co or Ni has collinear spin, and any other has no spin, even if it's magnetic. A barrier is the distance from the Fermi level to the film's band edge, extrapolated to its outermost cations along the straight line of the electrostatic potential at its middle's atoms, whose slope is the field. In a polar (001) fluorite that line is fitted with a tail from each face, which falls to 31% a plane, so its field is the one that the middle would have without the faces' distortions. The values with HSE06's edges are r²SCAN+rVV10's, moved by HSE06's shift of the edge in the film's bulk, so for one bulk their changes are r²SCAN+rVV10's own. These ideal interfaces miss our marks against measured ones, which are rough, oxidised and full of defects. Our 52 barriers with HSE06's edges are a mean of 0.6 eV (28%) off, counting three that we couldn't calculate as wholly wrong, and their changes between electrodes 0.47 eV (94%), with 71% of signs right. In GaN the Fermi level always came out too near the valence band, by up to 1.2 eV. In our own tests, HSE06 in the whole stack differed from its edges alone by a mean of 0.15 eV, and by up to 0.7 (25%). An electrode twice as thick moved two stacks' barriers by up to 0.07 eV (3%), and Quantum ESPRESSO matched VASP's PBEsol barriers to a mean of 0.01 eV (under 1%). Faces of nearly the same energy can have very different barriers, and the search can miss a lower one. Between HfO₂, Hf₀.₅Zr₀.₅O₂ and ZrO₂ on one electrode, beyond the usual shift between those films, 30% of the barriers differed by over 0.25 eV (14% of their mean), and the worst by 2.5 eV, which can reverse the change on switching. So such a difference may come from the face that was found, and not from the film or electrode."], "members": [{"member": "Mo(110)", "note": "Its cell has 85 Å², with an electrode strained by up to 5%.", "HSE06's edges on r²SCAN+rVV10's line-up": 1.26}, {"member": "Pt(111)", "note": "Its cell has 28 Å², with an electrode strained by up to 3%.", "HSE06's edges on r²SCAN+rVV10's line-up": 2.07}, {"member": "Ti-ended TiN(111)", "note": "Its cell has 28 Å², with an electrode strained by up to 5%.", "HSE06's edges on r²SCAN+rVV10's line-up": 0.94}]}, {"quantity": "the electron barrier at the top electrode, with the polarisation pointing away from it, in eV", "methods_and_checks": ["Each is a shorted, periodic stack at 0 K, relaxed in r²SCAN+rVV10 in VASP from one domain, with interfaces that the learned potential PET-MAD proposed. The other methods are single points on that structure. The electrodes are strained onto the film, by amounts and in cells that can differ between members. An alloy is one ordered arrangement. A stack with an electrode of pure Fe, Co or Ni has collinear spin, and any other has no spin, even if it's magnetic. A barrier is the distance from the Fermi level to the film's band edge, extrapolated to its outermost cations along the straight line of the electrostatic potential at its middle's atoms, whose slope is the field. In a polar (001) fluorite that line is fitted with a tail from each face, which falls to 31% a plane, so its field is the one that the middle would have without the faces' distortions. These ideal interfaces miss our marks against measured ones, which are rough, oxidised and full of defects. Our 52 barriers with HSE06's edges are a mean of 0.6 eV (28%) off, counting three that we couldn't calculate as wholly wrong, and their changes between electrodes 0.47 eV (94%), with 71% of signs right. In GaN the Fermi level always came out too near the valence band, by up to 1.2 eV. In our own tests, HSE06 in the whole stack differed from its edges alone by a mean of 0.15 eV, and by up to 0.7 (25%). An electrode twice as thick moved two stacks' barriers by up to 0.07 eV (3%), and Quantum ESPRESSO matched VASP's PBEsol barriers to a mean of 0.01 eV (under 1%). Faces of nearly the same energy can have very different barriers, and the search can miss a lower one. Between HfO₂, Hf₀.₅Zr₀.₅O₂ and ZrO₂ on one electrode, beyond the usual shift between those films, 30% of the barriers differed by over 0.25 eV (14% of their mean), and the worst by 2.5 eV, which can reverse the change on switching. So such a difference may come from the face that was found, and not from the film or electrode."], "members": [{"member": "Mo(110)", "note": "Its cell has 85 Å², with an electrode strained by up to 5%.", "r²SCAN+rVV10": 0.93, "PBEsol": 0.71, "LDA": 0.68, "RPBE": 0.8, "TASK": 1.25}, {"member": "Pt(111)", "note": "Its cell has 28 Å², with an electrode strained by up to 3%.", "r²SCAN+rVV10": 1.74, "PBEsol": 1.44, "LDA": 1.4, "RPBE": 1.54, "TASK": 2.21}, {"member": "Ti-ended TiN(111)", "note": "Its cell has 28 Å², with an electrode strained by up to 5%.", "r²SCAN+rVV10": 0.61, "PBEsol": 0.45, "LDA": 0.42, "RPBE": 0.53, "TASK": 0.84}], "agreement": {"margin": 0.05, "all methods": {"on_each_member's_sign": {"agree": 3, "disagree": 0}, "on_each_pair's_order": {"agree": 3, "disagree": 0}}, "PBEsol against r²SCAN+rVV10": {"on_each_member's_sign": {"agree": 3, "disagree": 0}, "on_each_pair's_order": {"agree": 3, "disagree": 0}, "mean_difference": -0.227, "mean_absolute_difference_as_percent_of_the_mean_size": 20.7, "mean_absolute_difference_in_changes_between_members_as_percent_of_their_mean_size": 12.4}, "LDA against r²SCAN+rVV10": {"on_each_member's_sign": {"agree": 3, "disagree": 0}, "on_each_pair's_order": {"agree": 3, "disagree": 0}, "mean_difference": -0.26, "mean_absolute_difference_as_percent_of_the_mean_size": 23.8, "mean_absolute_difference_in_changes_between_members_as_percent_of_their_mean_size": 13.3}, "RPBE against r²SCAN+rVV10": {"on_each_member's_sign": {"agree": 3, "disagree": 0}, "on_each_pair's_order": {"agree": 3, "disagree": 0}, "mean_difference": -0.137, "mean_absolute_difference_as_percent_of_the_mean_size": 12.5, "mean_absolute_difference_in_changes_between_members_as_percent_of_their_mean_size": 10.6}, "TASK against r²SCAN+rVV10": {"on_each_member's_sign": {"agree": 3, "disagree": 0}, "on_each_pair's_order": {"agree": 3, "disagree": 0}, "mean_difference": 0.34, "mean_absolute_difference_as_percent_of_the_mean_size": 31.1, "mean_absolute_difference_in_changes_between_members_as_percent_of_their_mean_size": 21.2}}}, {"quantity": "the upward polarisation in the film's middle, as a share of the bulk's at the same strain, after relaxing from the upward state", "methods_and_checks": ["Each is a shorted, periodic stack at 0 K, relaxed in r²SCAN+rVV10 in VASP from one domain, with interfaces that the learned potential PET-MAD proposed. The other methods are single points on that structure. The electrodes are strained onto the film, by amounts and in cells that can differ between members. An alloy is one ordered arrangement. A stack with an electrode of pure Fe, Co or Ni has collinear spin, and any other has no spin, even if it's magnetic. The barriers' changes on switching also miss our mark. Eight are a mean of 0.7 eV (130%) from measured ones, which is worse than guessing no change. SrRuO₃'s screening length on BaTiO₃ is 2.1 and 3.4 times two measured ones. An electrode twice as thick moved two stacks' changes by 0.05 eV (14 and 10%). Faces of nearly the same energy can have very different barriers, and the search can miss a lower one. Between HfO₂, Hf₀.₅Zr₀.₅O₂ and ZrO₂ on one electrode, beyond the usual shift between those films, 30% of the barriers differed by over 0.25 eV (14% of their mean), and the worst by 2.5 eV, which can reverse the change on switching. So such a difference may come from the face that was found, and not from the film or electrode."], "members": [{"member": "Mo(110)", "note": "Its cell has 85 Å², with an electrode strained by up to 5%.", "r²SCAN+rVV10": 1.03}, {"member": "Pt(111)", "note": "Its cell has 28 Å², with an electrode strained by up to 3%.", "r²SCAN+rVV10": 1.02}, {"member": "Ti-ended TiN(111)", "note": "Its cell has 28 Å², with an electrode strained by up to 5%.", "r²SCAN+rVV10": 1.08}]}, {"quantity": "the top electrode's electron barrier with the polarisation pointing away from it, less that with it pointing towards it, in eV", "methods_and_checks": ["Each is a shorted, periodic stack at 0 K, relaxed in r²SCAN+rVV10 in VASP from one domain, with interfaces that the learned potential PET-MAD proposed. The other methods are single points on that structure. The electrodes are strained onto the film, by amounts and in cells that can differ between members. An alloy is one ordered arrangement. A stack with an electrode of pure Fe, Co or Ni has collinear spin, and any other has no spin, even if it's magnetic. A barrier is the distance from the Fermi level to the film's band edge, extrapolated to its outermost cations along the straight line of the electrostatic potential at its middle's atoms, whose slope is the field. In a polar (001) fluorite that line is fitted with a tail from each face, which falls to 31% a plane, so its field is the one that the middle would have without the faces' distortions. A cubic electrode on a perovskite starts from one registry in both polarities, and otherwise each polarity has its own lowest interfaces. A change in their bonding can outweigh the imperfect screening, and reverse the sign. The barriers' changes on switching also miss our mark. Eight are a mean of 0.7 eV (130%) from measured ones, which is worse than guessing no change. SrRuO₃'s screening length on BaTiO₃ is 2.1 and 3.4 times two measured ones. An electrode twice as thick moved two stacks' changes by 0.05 eV (14 and 10%). Faces of nearly the same energy can have very different barriers, and the search can miss a lower one. Between HfO₂, Hf₀.₅Zr₀.₅O₂ and ZrO₂ on one electrode, beyond the usual shift between those films, 30% of the barriers differed by over 0.25 eV (14% of their mean), and the worst by 2.5 eV, which can reverse the change on switching. So such a difference may come from the face that was found, and not from the film or electrode."], "members": [{"member": "Mo(110)", "note": "Its cell has 85 Å², with an electrode strained by up to 5%.", "r²SCAN+rVV10": -0.31, "PBEsol": -0.29, "LDA": -0.27, "RPBE": -0.3, "TASK": -0.34}, {"member": "Pt(111)", "note": "Its cell has 28 Å², with an electrode strained by up to 3%.", "r²SCAN+rVV10": -0.2, "PBEsol": -0.19, "LDA": -0.17, "RPBE": -0.19, "TASK": -0.22}, {"member": "Ti-ended TiN(111)", "note": "Its cell has 28 Å², with an electrode strained by up to 5%.", "r²SCAN+rVV10": -1.04, "PBEsol": -0.94, "LDA": -0.91, "RPBE": -0.97, "TASK": -1.14}], "agreement": {"margin": 0.05, "all methods": {"on_each_member's_sign": {"agree": 3, "disagree": 0}, "on_each_pair's_order": {"agree": 3, "disagree": 0}}, "PBEsol against r²SCAN+rVV10": {"on_each_member's_sign": {"agree": 3, "disagree": 0}, "on_each_pair's_order": {"agree": 3, "disagree": 0}, "mean_difference": 0.0433, "mean_absolute_difference_as_percent_of_the_mean_size": 8.4, "mean_absolute_difference_in_changes_between_members_as_percent_of_their_mean_size": 10.7}, "LDA against r²SCAN+rVV10": {"on_each_member's_sign": {"agree": 3, "disagree": 0}, "on_each_pair's_order": {"agree": 3, "disagree": 0}, "mean_difference": 0.0667, "mean_absolute_difference_as_percent_of_the_mean_size": 12.9, "mean_absolute_difference_in_changes_between_members_as_percent_of_their_mean_size": 11.9}, "RPBE against r²SCAN+rVV10": {"on_each_member's_sign": {"agree": 3, "disagree": 0}, "on_each_pair's_order": {"agree": 3, "disagree": 0}, "mean_difference": 0.03, "mean_absolute_difference_as_percent_of_the_mean_size": 5.8, "mean_absolute_difference_in_changes_between_members_as_percent_of_their_mean_size": 7.1}, "TASK against r²SCAN+rVV10": {"on_each_member's_sign": {"agree": 3, "disagree": 0}, "on_each_pair's_order": {"agree": 3, "disagree": 0}, "mean_difference": -0.05, "mean_absolute_difference_as_percent_of_the_mean_size": 9.7, "mean_absolute_difference_in_changes_between_members_as_percent_of_their_mean_size": 9.5}}}, {"quantity": "the top electrode's effective screening length, in Å", "methods_and_checks": ["Each is a shorted, periodic stack at 0 K, relaxed in r²SCAN+rVV10 in VASP from one domain, with interfaces that the learned potential PET-MAD proposed. The other methods are single points on that structure. The electrodes are strained onto the film, by amounts and in cells that can differ between members. An alloy is one ordered arrangement. A stack with an electrode of pure Fe, Co or Ni has collinear spin, and any other has no spin, even if it's magnetic. A barrier is the distance from the Fermi level to the film's band edge, extrapolated to its outermost cations along the straight line of the electrostatic potential at its middle's atoms, whose slope is the field. In a polar (001) fluorite that line is fitted with a tail from each face, which falls to 31% a plane, so its field is the one that the middle would have without the faces' distortions. The effective screening length is ε₀ times the barrier's change on switching, over the displacement field's. A cubic electrode on a perovskite starts from one registry in both polarities, and otherwise each polarity has its own lowest interfaces. A change in their bonding can outweigh the imperfect screening, and reverse the sign. The barriers' changes on switching also miss our mark. Eight are a mean of 0.7 eV (130%) from measured ones, which is worse than guessing no change. SrRuO₃'s screening length on BaTiO₃ is 2.1 and 3.4 times two measured ones. An electrode twice as thick moved two stacks' changes by 0.05 eV (14 and 10%). Faces of nearly the same energy can have very different barriers, and the search can miss a lower one. Between HfO₂, Hf₀.₅Zr₀.₅O₂ and ZrO₂ on one electrode, beyond the usual shift between those films, 30% of the barriers differed by over 0.25 eV (14% of their mean), and the worst by 2.5 eV, which can reverse the change on switching. So such a difference may come from the face that was found, and not from the film or electrode."], "members": [{"member": "Mo(110)", "note": "Its cell has 85 Å², with an electrode strained by up to 5%.", "r²SCAN+rVV10": -0.014}, {"member": "Pt(111)", "note": "Its cell has 28 Å², with an electrode strained by up to 3%.", "r²SCAN+rVV10": -0.009}, {"member": "Ti-ended TiN(111)", "note": "Its cell has 28 Å², with an electrode strained by up to 5%.", "r²SCAN+rVV10": -0.042}]}, {"quantity": "the field along the polarisation, in MV/cm", "methods_and_checks": ["Each is a shorted, periodic stack at 0 K, relaxed in r²SCAN+rVV10 in VASP from one domain, with interfaces that the learned potential PET-MAD proposed. The other methods are single points on that structure. The electrodes are strained onto the film, by amounts and in cells that can differ between members. An alloy is one ordered arrangement. A stack with an electrode of pure Fe, Co or Ni has collinear spin, and any other has no spin, even if it's magnetic. A barrier is the distance from the Fermi level to the film's band edge, extrapolated to its outermost cations along the straight line of the electrostatic potential at its middle's atoms, whose slope is the field. In a polar (001) fluorite that line is fitted with a tail from each face, which falls to 31% a plane, so its field is the one that the middle would have without the faces' distortions. A cubic electrode on a perovskite starts from one registry in both polarities, and otherwise each polarity has its own lowest interfaces. A change in their bonding can outweigh the imperfect screening, and reverse the sign. The barriers' changes on switching also miss our mark. Eight are a mean of 0.7 eV (130%) from measured ones, which is worse than guessing no change. SrRuO₃'s screening length on BaTiO₃ is 2.1 and 3.4 times two measured ones. An electrode twice as thick moved two stacks' changes by 0.05 eV (14 and 10%). Faces of nearly the same energy can have very different barriers, and the search can miss a lower one. Between HfO₂, Hf₀.₅Zr₀.₅O₂ and ZrO₂ on one electrode, beyond the usual shift between those films, 30% of the barriers differed by over 0.25 eV (14% of their mean), and the worst by 2.5 eV, which can reverse the change on switching. So such a difference may come from the face that was found, and not from the film or electrode."], "members": [{"member": "Mo(110)", "note": "Its cell has 85 Å², with an electrode strained by up to 5%.", "r²SCAN+rVV10": 1.82, "PBEsol": 1.7, "LDA": 1.59, "RPBE": 1.75, "TASK": 1.99}, {"member": "Pt(111)", "note": "Its cell has 28 Å², with an electrode strained by up to 3%.", "r²SCAN+rVV10": 1.18, "PBEsol": 1.09, "LDA": 0.98, "RPBE": 1.08, "TASK": 1.27}, {"member": "Ti-ended TiN(111)", "note": "Its cell has 28 Å², with an electrode strained by up to 5%.", "r²SCAN+rVV10": 6.04, "PBEsol": 5.43, "LDA": 5.25, "RPBE": 5.61, "TASK": 6.62}], "agreement": {"margin": 0.3, "all methods": {"on_each_member's_sign": {"agree": 3, "disagree": 0}, "on_each_pair's_order": {"agree": 3, "disagree": 0}}, "PBEsol against r²SCAN+rVV10": {"on_each_member's_sign": {"agree": 3, "disagree": 0}, "on_each_pair's_order": {"agree": 3, "disagree": 0}, "mean_difference": -0.273, "mean_absolute_difference_as_percent_of_the_mean_size": 9.1, "mean_absolute_difference_in_changes_between_members_as_percent_of_their_mean_size": 10.7}, "LDA against r²SCAN+rVV10": {"on_each_member's_sign": {"agree": 3, "disagree": 0}, "on_each_pair's_order": {"agree": 3, "disagree": 0}, "mean_difference": -0.407, "mean_absolute_difference_as_percent_of_the_mean_size": 13.5, "mean_absolute_difference_in_changes_between_members_as_percent_of_their_mean_size": 12.1}, "RPBE against r²SCAN+rVV10": {"on_each_member's_sign": {"agree": 3, "disagree": 0}, "on_each_pair's_order": {"agree": 3, "disagree": 0}, "mean_difference": -0.2, "mean_absolute_difference_as_percent_of_the_mean_size": 6.6, "mean_absolute_difference_in_changes_between_members_as_percent_of_their_mean_size": 7.4}, "TASK against r²SCAN+rVV10": {"on_each_member's_sign": {"agree": 3, "disagree": 0}, "on_each_pair's_order": {"agree": 3, "disagree": 0}, "mean_difference": 0.28, "mean_absolute_difference_as_percent_of_the_mean_size": 9.3, "mean_absolute_difference_in_changes_between_members_as_percent_of_their_mean_size": 10.1}}}]}